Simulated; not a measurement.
{"formula": "GeVF5", "space_group": "C2/c", "property": "orbital make-up of the electronic states", "method": {"name": "r²SCAN+U (U = 1 eV on V), with Löwdin's projections of the states", "program": "our DFT code", "known_error": "In our tests on eleven compounds of Cr to Ni, VASP's U, which acts on other orbitals than our DFT code's, gave the d states 1 to 9 points more of the valence edge, in one made the lowest empty state another band's, and moved the d states' centre up by up to 0.4 eV and the anion's p down by up to 0.6 in the five where those were compared, while another choice of orbitals often changes a share by 10 to 60% of itself."}, "notes": ["Our DFT code projects the states on free atoms' orbitals, made orthogonal by Löwdin's method, and our own script averages over energy, so counts and shares are approximate.", "A shell's centre is the mean energy of the middle 80% of its filled states, over all its element's atoms, and its marks are the means around their 10% and 90% points. Its count includes its share of the bonds, so a formally empty shell has one too.", "What a shell has below the lowest energy that is counted, as in the 2s bands of N, O and F, is left out, so its count can be short.", "Energies are from the valence-band top, and states are counted down to −12 eV, or −17 for Ge 4s. A shell may have gaps between its marks, so its centre is a mean and needn't be a level. Weight in a distant band can pull a mark far out, and the centre too.", "The U lowers the filled states of the shell that it acts on and raises the empty ones, so these figures depend on its size.", "The shares of the highest filled and the lowest empty state are means over any states that are degenerate with them. Those within 0.3 eV can differ, since a flatter band nearby can outweigh that state.", "The rest of the states lies in shells that aren't named, such as most elements' outer s, or in no orbital, as between the atoms. Most metals' empty p shells aren't projected on, so their neighbours' counts and shares take in part of that weight.", "The remaining notes are on the crystal's structure and ground state.", "In our tests on five chlorides and bromides, the gap in r²SCAN with a U was up to 1.5 eV too narrow. We have tested no fluoride, whose gap may be several eV too narrow.", "r²SCAN+U can choose the wrong magnetic order, or give one to a crystal that really has none."], "caution": "The crystal's structure or ground state is in some doubt; see the notes after the results.", "values": {"filled_shells": {"Ge 4s": {"electrons_per_atom": 1.7, "centre_eV": -4.63, "lower_mark_eV": -9.0, "upper_mark_eV": -1.4}, "Ge 4p": {"electrons_per_atom": 0.9, "centre_eV": -4.77, "lower_mark_eV": -6.8, "upper_mark_eV": -1.4}, "V 3d": {"electrons_per_atom": 2.9, "centre_eV": -2.51, "lower_mark_eV": -6.6, "upper_mark_eV": -0.2}, "F 2p": {"electrons_per_atom": 5.6, "centre_eV": -5.06, "lower_mark_eV": -7.0, "upper_mark_eV": -3.6}}, "shares_within_0.3_eV_of_the_valence_band_top_percent": {"V 3d": 71, "F 2p": 22, "Ge 4s": 3, "Ge 4p": 2, "the rest": 1}, "shares_within_0.3_eV_of_the_conduction_band_bottom_percent": {"V 3d": 88, "F 2p": 10, "Ge 4p": 1, "the rest": 1}, "shares_of_the_highest_filled_state_percent": {"V 3d": 66, "F 2p": 26, "Ge 4s": 5, "Ge 4p": 2, "the rest": 1}, "shares_of_the_lowest_empty_state_percent": {"V 3d": 89, "F 2p": 10, "the rest": 1}, "other_spins_edge_below_the_valence_band_top_eV": 1.14, "other_spins_edge_above_the_conduction_band_bottom_eV": 1.24, "top_and_bottom_have_opposite_spins": false}, "structure": {"cell": {"a": 7.805, "b": 7.132, "c": 7.359, "beta": 105.58}, "sites": [["Ge", "4e", 0, 0.4525, 0.25], ["V", "4a", 0, 0, 0], ["F", "4e", 0, 0.9135, 0.25], ["F", "8f", 0.0716, 0.2586, 0.1087], ["F", "8f", 0.2417, 0.0687, 0.5486]], "relaxed_in": "r²SCAN+U (U = 1 eV on V)", "starting_structure": "a calculated one from the Alexandria database"}, "ground_state": {"method": "r²SCAN+U", "program": "our DFT code", "energy_above_hull_meV_per_atom": 35, "magnetic_order": "ferromagnetic", "kind_of_order_is_decided_in_this_method": false}, "notes_on_the_results": {"notes": ["The remaining notes are on the crystal's structure and ground state.", "The magnetic order is undecided, since the lowest states are too close to rank with confidence.", "The gap depends on the order: in r²SCAN+U and on the same k-points, another state, with opposed spins and no net moment, has a gap that is 0.10 eV wider.", "The electrons with a U may settle in several states, and this is the lowest that a search found in this cell."]}, "run_times": {"this_property": ["Our DFT code, r²SCAN+U single point with density of states (14 atoms, 100 k-points, 968-point k-mesh for the density of states, spin-polarised): 43 s on 16 vCPUs (AMD EPYC)."]}}